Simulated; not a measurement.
{"formula": "La6WO12", "space_group": "R-3", "property": "point defect", "of": {"defect": "La on W's site"}, "method": {"name": "r²SCAN supercell at one k-point, searched from several starting structures in PBEsol, relaxed in VASP, given its energies by single points in our DFT code, corrected for its size, and set against HSE06's band edges", "program": "VASP 6.6.1 for the supercells' structures, with our DFT code for their energies, our DFT code for the band edges and the permittivity, and pydefect 0.10.1 for the correction", "known_error": "This sort of defect wasn't checked systematically, but donors' levels deeper than 0.1 eV were 0.4 eV from measured ones on average, and anion vacancies' 0.6 eV, and localised holes were up to 0.8 eV too deep; formation energies were 0.5 eV off for Schottky and Frenkel pairs, nearly all in halides, and a like calculation of neutral oxygen vacancies was 0.8 eV off. All those tests but the oxygen vacancies' had VASP's energies for the supercells, and not our DFT code's. The cells weren't relaxed again in our DFT code, which would usually change the energies only slightly. A capture's relaxation and emission peak are more sensitive to that."}, "notes": ["Charges from +1 to −3 were calculated, in a supercell of 57 atoms whose images lie 9.9 Å apart. There, at one mean-value k-point, away from Γ, VASP relaxed 16 defect structures with PBEsol, and then, with r²SCAN, the best at each charge that the defect held. A relaxation stops, often at its first step in the second functional, once it is predicted to gain under 4 meV more in the first or 8 meV in the second, and that gain is counted. One that runs out of steps may have up to 50 meV left. The size correction (after Kumagai and Oba) uses a static permittivity of 20 to 29 by axis.", "Where La has a partly filled d or f shell, its levels are less sure, since r²SCAN misplaces such a shell.", "Only the nearest neighbours are listed, so longer bonds may be left out. In such a compound of W, HSE06's gap may be too wide as well as too narrow, and the levels' depths err with it. The edges' error also passes into the formation energies of charged states, and of those with a shallow or localised carrier.", "The remaining notes are on the crystal's structure and ground state.", "In a wide-gap oxide of Ti, V, Nb, Ta, Mo or W, the gap in r²SCAN is typically 0 to 15% below the measured edge of absorption, by our tests."], "caution": "Some of these results are doubtful; see the notes after them.", "values": {"host_band_gap_eV": 4.57, "stable_charges": [-1, -2, -3], "further_charges_may_be_stable": true, "transition_levels": [{"charges": "-1/-2", "above_valence_band_eV": null, "below_conduction_band_eV": null}, {"charges": "-2/-3", "above_valence_band_eV": 1.08, "below_conduction_band_eV": 3.48, "kind": "hole localised at the defect"}], "formation_energy_with_fermi_level_at_valence_band_top_eV": {"-1": null, "-2": 5.69, "-3": 6.78}, "formation_energy_with_fermi_level_in_mid_gap_eV": -0.08, "growth_for_these_energies": {"favours_the_defect": "most", "chemical_potentials_from_elements_at_0_K_eV": {"La": -7.56, "W": -8.03}, "in_equilibrium_with": ["O₂ gas at 1000 K and 1 bar", "solid La₂O₃ from the Materials Project"]}, "opposite_growth": {"chemical_potentials_from_elements_at_0_K_eV": {"La": -3.82, "W": 0.0}, "in_equilibrium_with": ["elemental W", "solid La₂WO₆ from the Materials Project"], "adds_to_formation_energy_eV": 4.29}, "unpaired_electrons": {"-2": 1, "-3": 0}, "capture_of_a_carrier": {"charge_before": -2, "captures": "electron", "zero_phonon_line_eV": 3.49, "relaxation_energy_eV": 0.8, "mean_phonon_energy_meV": 50, "huang_rhys_factor": 16.1, "classical_barrier_to_nonradiative_capture_eV": 2.26, "emission_peak_if_radiative_eV": 2.69, "emission_width_at_300_K_eV": 0.54}}, "structure": {"cell": {"a": 10.305, "c": 9.935}, "sites": [["La", "18f", 0.0477, 0.7916, 0.6487], ["W", "3a", 0, 0, 0], ["O", "18f", 0.0372, 0.8095, 0.4045], ["O", "18f", 0.04, 0.8649, 0.8937]], "relaxed_in": "r²SCAN", "starting_structure": "a calculated one from the Alexandria database"}, "ground_state": {"method": "r²SCAN", "program": "our DFT code", "energy_above_hull_meV_per_atom": 0, "magnetic_order": "none"}, "notes_on_the_results": {"notes": ["Aligned by the mean electrostatic potential, HSE06's valence-band top lies 0.66 eV below r²SCAN's, and its conduction-band bottom 0.42 eV above r²SCAN's, whose gap is 3.49 eV with the supercell's settings. These values leave out spin–orbit coupling, which narrows the ground state's gap by 0.10 eV. Unless it is said below, a deep level stays put while those edges move, so its depth changes by that edge's shift.", "The formation energies and levels are from single points in our DFT code with r²SCAN, at the same k-point, on the structures that VASP relaxed: the perfect cell's and the defect's at charges of +1, 0, −1, −2 and −3, and also as the trapped hole distorts it. The elements' energies are our DFT code's too, as the chemical potentials are. The structures, the spins, the orbitals that decide which states count, the band masses and the relaxation that follows a capture are VASP's. So are r²SCAN's own gap and band edges above, and the energy by which the perfect crystal traps a carrier, which therefore compares only roughly with the energies here.", "The level (−1/−2) isn't given: a further hole may well be held like the one before it, but this method can't show how deeply. At the level (−2/−3) the hole is localised on a pair of O that were 4.78 Å apart. Its energy is taken from the orbital that it empties, in the distorted cell with that orbital filled, since r²SCAN would spread it out, and moves with the valence-band top from r²SCAN to HSE06. It isn't known whether the defect can turn positive.", "At a charge of −3, it has 6 O at 2.39 Å, where W had 6 O at 1.95 Å. At a charge of −2 the defect has the localised hole. It is shared by two O, which close from 4.78 to 4.53 Å and hold 38% and 32% of its orbital.", "At a charge of −2 the defect can capture an electron from the conduction-band bottom, which frees 3.49 eV. The atoms then move, by 2.3 amu^½ Å in mass-weighted distance, and give 0.80 eV to phonons, so the emission peaks at 2.69 eV. Of that relaxation, 0.35 eV is the correction for the cell's size, mostly for the ions' polarisation beyond it. The motion and its forces are only those within the cell. By the forces that set off that motion, the phonons' mean energy is 50 meV, and so the Huang–Rhys factor is 16. That makes the band 0.47 eV wide at half its height in the cold, and 0.54 eV at 300 K. The two states' parabolas cross 2.3 eV up, which is the classical barrier to capture without light. Any error in HSE06's gap passes into these energies. Stiff modes rule the phonons' mean energy, so the Huang–Rhys factor is a lower bound. The electron is taken from its band's edge, though by this method it first traps itself in this crystal, by 0.84 eV, which would lower the zero-phonon line by as much. In our tests in GaN, this method's emission peaks were 0.15 to 0.9 eV too low.", "These further numbers aren't settled. States at a charge of 0 and −1 aren't counted, since this method can't put a further, loosely held hole on the same footing as the trapped first one. If they are counted, then by r²SCAN's own states, at +1, 0, −1, −2 and −3, without the trapped one, (0/−1) lies 0.26 eV inside the valence band, (−1/−3) lies 0.99 eV above the valence-band top and the metastable (−1/−2) lies 1.63 eV above the valence-band top. A carrier in a wide orbital is counted from its band edge there, and moves with it from r²SCAN to HSE06. The energy of so spread a hole depends on the cell. At its one k-point, the perfect crystal's highest filled level lies 0.06 eV below the valence-band top.", "By this method a hole also traps itself in the perfect crystal, by 0.69 eV, so no more than the rest of its depth binds it to the defect. Whether a charge more positive than −1 is stable isn't known, since that turns on an energy that this method can't give.", "These numbers aren't settled, and are only for information. With the Fermi level at the valence-band top, the formation energy came out at 5.44 eV or less at a charge of 0 and 5.50 eV or less at −1. A bound isn't a run's energy, but that of the next charge with a weakly bound carrier added.", "O₂ is taken as no richer than at 1000 K and 1 bar, and all else is at 0 K. With the Fermi level less than 2.31 eV below the conduction-band bottom its energy is below zero, so it would form until it had pushed the Fermi level back. The supercell's shape and volume were held, and the strain around this La reaches its images, so the formation energies may be too high or too low."]}, "run_times": {"this_property": ["Our DFT code, r²SCAN single point, 8 runs: from 10 s (19 atoms, 54 k-points) to 4.4 min (57 atoms, 1 k-point, spin-polarised, charged cell) on 4 vCPUs, summing to 8.2 min.", "Our DFT code, HSE06 single point with band energies (19 atoms, 3×3×3 k-mesh, bands at 3 k-points): 98 s on 16 vCPUs (AMD EPYC).", "Our DFT code, r²SCAN single point with band energies, 2 runs (19 atoms, 81 k-points): 17 s (bands at 4 k-points) and 24 s (bands at 13 k-points) on 4 vCPUs.", "Our DFT code, r²SCAN DFPT Γ-point phonons, permittivity and Born charges with their ground state (19 atoms, 54 k-points, further k-points of its own for the field's response): 55 s on 16 vCPUs (AMD EPYC).", "pydefect, finite-size charge corrections, 26 runs: 2 to 4 s each on 4 vCPUs, summing to 70 s.", "Its runs, timed or not, include those on the perfect crystal, and any on an element, but not those behind its hull of competing phases."]}}